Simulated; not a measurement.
{"property": "how strain changes a hop's barrier", "host": "fcc Cu", "formula": "Cu", "defect": "an interstitial F", "symbol": "F_i", "method": "Plane-wave PAW DFT, in a supercell of 108 sites with 4×4×4 k-points, Methfessel–Paxton smearing of 0.2 eV and the defect's own symmetry, at 0 K and without vibrations, dispersion or spin–orbit coupling. The starts are the lowest form and the highest saddle of the lowest path for long-range travel that a search with elastic bands had found in r²SCAN, without strain and with an older build. PBEsol relaxed the atoms to 0.005 eV/Å without strain, and to 0.01 at each strain of the series. The saddle, to twice those forces, came from a minimum-mode search on 2×2×2 k-points that tested its curvature and order once but not its ends, and was mostly followed by relaxations across that mode and our own Newton steps along it. r²SCAN and RPBE each moved the atoms again, without strain. Each method has its own lattice and elastic constants, and its cutoff's middle is 510 eV in PBEsol, 570 eV in r²SCAN and 510 eV in RPBE. Each relaxed cell was searched for lower electronic states of that symmetry. A strained one starts from the unstrained structure and magnetic order, so another form may come lower under strain. Dipoles come from the stress less the perfect supercell's, averaged over the defect's own symmetry.", "known_error": "This kind missed its check against measurements. The main methods missed five measured migration volumes, all small and four of them in metals, by 93% of their mean size on average, and one in its sign. PBEsol came within 15% on average of ten activation volumes of diffusion in Cu, Ag, Au and Al, but those are mostly the vacancy's formation. Five interstitials' anisotropies at rest in bcc metals came within 4% on average, though four were measured only as one range. No compound or saddle's anisotropy was checked. The k-mesh suits the barrier and the migration volume, in which its error mostly cancels, but is coarse for each state's own relaxation volume and dipole. ", "definitions": "Strain and stress are positive in tension. The conventional cell's a lies along x and its b in the plane of x and y, and tensors are listed as xx, yy, zz, yz, xz and xy. The elastic dipole is minus the formation energy's slope in the strain, with the atoms' chemical potentials fixed. The relaxation volume is that energy's slope in the pressure, where 1 Å³ is 6.24 meV/GPa. It's the crystal's change of volume at a fixed number of sites. An atom's listed neighbours are only its nearest, and may leave out bonds that are over about a tenth longer. The barrier is the saddle's energy over the lowest form's, which needn't lie beside it, and leaves out the defect's formation. The migration dipole is the saddle's less the mean over the lowest form's orientations, and a positive migration volume means that pressure raises the barrier. Under biaxial strain the crystal is a film on the named plane with a free face, and under uniaxial stress a bar along the named direction with free sides, both by linear elasticity. Slopes are for the printed orientation under each equivalent plane or direction. The series takes at each sign the one that lowers the energy most, as if the defect could turn, and does so for the form and the saddle separately, so it gives the easiest copy of this hop, which needn't be enough for long-range travel. The barrier's slopes hold only while a strain splits the lowest form's orientations by less than kT.", "notes": [], "host_crystal": {"space_group": "Fm-3m", "a_b_c_Å": {"PBEsol": [3.563, 3.563, 3.563], "r²SCAN": [3.576, 3.576, 3.576], "RPBE": [3.673, 3.673, 3.673]}, "volume_per_atom_Å3": {"PBEsol": 11.31, "r²SCAN": 11.43, "RPBE": 12.38}, "bulk_modulus_GPa": {"PBEsol": 168, "r²SCAN": 162, "RPBE": 124}, "elastic_constants_in_PBEsol_GPa": {"C11": 210, "C12": 148, "C44": 93}}, "lowest_form": {"structure_in_PBEsol": {"point_group_within_0.04_Å": "-43m", "in_words": "One F lies between the sites, with 4 Cu at 1.92 Å. The host's other largest moves are Cu by 0.38 Å, Cu by 0.38 Å, Cu by 0.38 Å and Cu by 0.38 Å.", "nearest_atoms_Å": ["F 0.00 0.00 0.00", "Cu -1.11 1.11 1.11", "Cu -1.11 -1.11 -1.11", "Cu 1.11 1.11 -1.11", "Cu 1.11 -1.11 1.11"]}, "Bader_charges_and_volumes_in_PBEsol": "F -0.73 e and 8.0 Å³", "elastic_dipole_eV": {"PBEsol": [16.5, 16.5, 16.5, 0.0, 0.0, 0.0], "r²SCAN": [16.5, 16.5, 16.5, 0.0, 0.0, 0.0], "RPBE": [14.3, 14.3, 14.3, 0.0, 0.0, 0.0]}, "relaxation_volume_Å3": {"PBEsol": 15.7, "r²SCAN": 16.3, "RPBE": 18.5}}, "saddle": {"structure_in_PBEsol": {"point_group_within_0.04_Å": "3m", "in_words": "One F lies between the sites, with 3 Cu at 1.91 Å and 1 Cu at 2.32 Å. The host's other largest moves are Cu by 0.44 Å, Cu by 0.44 Å and Cu by 0.44 Å.", "nearest_atoms_Å": ["F 0.00 0.00 0.00", "Cu -0.65 1.68 -0.65", "Cu -0.65 -0.65 1.68", "Cu 1.68 -0.65 -0.65", "Cu 1.34 1.34 1.34"]}, "Bader_charges_and_volumes_in_PBEsol": "F -0.74 e and 8.0 Å³", "elastic_dipole_eV": {"PBEsol": [16.6, 16.6, 16.6, -2.2, -2.2, -2.2], "r²SCAN": [16.6, 16.6, 16.6, -2.2, -2.2, -2.2], "RPBE": [14.5, 14.5, 14.5, -1.8, -1.8, -1.8]}, "relaxation_volume_Å3": {"PBEsol": 15.8, "r²SCAN": 16.4, "RPBE": 18.6}}, "hop": {"largest_moves_between_its_ends": "F by (0.9, 0.9, 0.9) Å", "barrier_eV": {"PBEsol": 0.2, "r²SCAN": 0.2, "RPBE": 0.16}, "migration_dipole_eV": {"PBEsol": [0.0, 0.0, 0.0, -2.2, -2.2, -2.2], "r²SCAN": [0.0, 0.0, 0.0, -2.2, -2.2, -2.2], "RPBE": [0.1, 0.1, 0.1, -1.8, -1.8, -1.8]}, "migration_volume_Å3": {"PBEsol": 0.0, "r²SCAN": 0.0, "RPBE": 0.2}, "slopes_of_the_barrier": {"meV_per_%_of_biaxial_strain": {"(1 1 1)": {"PBEsol": -78, "r²SCAN": -75, "RPBE": -63}, "(1 -1 -1), (1 1 -1), (1 -1 1)": {"PBEsol": 25, "r²SCAN": 24, "RPBE": 19}}, "meV_per_%_of_strain_under_uniaxial_stress": {"[1 0 0], [0 1 0], [0 0 1]": {"PBEsol": 0, "r²SCAN": 0, "RPBE": 0}}}, "classical_rates_with_an_assumed_prefactor_of_1e13_per_s": {"at_400_°C": "A method's barrier is under 3 kT, so such a rate doesn't apply."}}, "agreement_of_the_methods": "Each of the defect's volumes and slopes has 3 methods. Of the 4 that aren't close to zero, they agree on every sign, and their range is a median 17% of the largest size.", "series_in_PBEsol": {"hydrostatic_pressure": {"volume_change_%": [-1.5, 0.0, 1.5], "pressure_GPa": [2.62, 0.0, -2.42], "lowest_form": {"mean_distance_from_F_to_its_4_nearest_Cu_Å": [1.908, 1.918, 1.928]}, "saddle": {"mean_distance_from_F_to_its_3_nearest_Cu_Å": [1.898, 1.908, 1.917]}, "barrier_eV": [0.202, 0.202, 0.201]}, "biaxial_strain_on_(1 1 1)_unless_another_is_named": {"strain_%": [-2.0, -1.0, 0.0, 1.0, 2.0], "stress_GPa": [-7.39, -3.45, 0.0, 3.0, 5.6], "volume_change_per_unit_strain": 1.28, "lowest_form": {"mean_distance_from_F_to_its_4_nearest_Cu_Å": [1.908, 1.911, 1.918, 1.928, 1.941]}, "saddle": {"plane": ["(1 -1 -1)", "(1 -1 -1)", null, "(1 1 1)", "(1 1 1)"], "mean_distance_from_F_to_its_3_nearest_Cu_Å": [1.904, 1.904, 1.908, 1.928, 1.951]}, "barrier_eV": [0.135, 0.172, 0.202, 0.139, 0.098]}, "uniaxial_stress_along_[1 0 0]_unless_another_is_named": {"strain_%": [-1.0, 0.0, 1.0], "stress_GPa": [-0.84, 0.0, 0.92], "volume_change_per_unit_strain": 0.17, "lowest_form": {"mean_distance_from_F_to_its_4_nearest_Cu_Å": [1.917, 1.918, 1.919]}, "saddle": {"mean_distance_from_F_to_its_3_nearest_Cu_Å": [1.907, 1.908, 1.909]}, "barrier_eV": [0.202, 0.202, 0.202]}}, "run_times": ["PBEsol relaxation and search for lower states of the perfect supercell, in the DFT code (108 atoms): 78 s on 16 vCPUs (AMD EPYC).", "PBEsol relaxation and search for lower states, in the DFT code (109 atoms): 217 s on 16 vCPUs (AMD EPYC).", "PBEsol relaxations and searches for lower states under strain of the perfect supercell, in the DFT code, 4 runs (108 atoms): 231 to 424 s each on 16 vCPUs (AMD EPYC).", "PBEsol relaxations and searches for lower states under strain, in the DFT code, 3 runs (109 atoms): 342 to 1,139 s each on 16 vCPUs (AMD EPYC).", "PBEsol saddle search, in the DFT code (109 atoms): 537 s on 16 vCPUs (AMD EPYC).", "PBEsol saddle search and search for lower states, in the DFT code (109 atoms): 275 s on 16 vCPUs (AMD EPYC).", "PBEsol saddle searches and searches for lower states under strain, in the DFT code (109 atoms): 550 s on 16 vCPUs (AMD EPYC).", "PBEsol saddle searches and searches for lower states under strain, in the DFT code, in which at least one calculation stopped for want of memory, 2 runs (109 atoms): 262 to 356 s each on 16 vCPUs (AMD EPYC).", "PBEsol saddle searches and searches for lower states under strain, in the DFT code, 2 runs (109 atoms): 672 to 968 s each on 32 vCPUs (AMD EPYC).", "r²SCAN relaxation and search for lower states of the perfect supercell, in the DFT code (108 atoms): 145 s on 16 vCPUs (AMD EPYC).", "r²SCAN relaxation and search for lower states, in the DFT code (109 atoms): 240 s on 16 vCPUs (AMD EPYC).", "r²SCAN saddle search and search for lower states, in the DFT code (109 atoms): 362 s on 16 vCPUs (AMD EPYC).", "RPBE relaxation and search for lower states of the perfect supercell, in the DFT code (108 atoms): 95 s on 16 vCPUs (AMD EPYC).", "RPBE relaxation and search for lower states, in the DFT code (109 atoms): 166 s on 16 vCPUs (AMD EPYC).", "RPBE saddle search and search for lower states, in the DFT code (109 atoms): 261 s on 16 vCPUs (AMD EPYC)."]}